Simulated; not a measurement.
{"formula": "LaPdAs2", "space_group": "P4/nmm", "property": "relaxed structure and formation energy", "method": {"name": "r²SCAN", "program": "dft", "known_error": "On compounds other than oxides and halides in our tests, it missed measured formation enthalpies by 0.06 eV per atom and volumes by 1.6% on average. Its competing phases and elements may have used any of our builds. Put on one zero, their energies agreed within 0.13 meV per atom in nine of ten, but about one magnetic run in fifty ended in another state."}, "notes": ["A learned potential took the relaxation's first steps, and DFT finished it. No distortion of lower symmetry was looked for, except any that an order of spins or orbitals brings, so the crystal may be unstable against one.", "The hull is built from a list of measured and predicted phases of these elements, in the same method. Most of those were relaxed by a learned potential and then loosely by DFT, which in a few left the potential's cell as it was.", "In our tests the cohesive energies of 22 transition metals missed by 0.4 eV per atom on average, and a compound carries its elements' errors in proportion.", "The states at the Fermi level are averaged over about 0.1 eV.", "A label such as As1 counts that element's sites, in the structure's order.", "The formation energy is relative to double hcp La, fcc Pd (ferromagnetic in r²SCAN, unlike the real metal; the moments lower that metal by about 10 meV per Pd atom) and black As (not its usual form)."], "structure": {"origin_choice": 2, "cell": {"a": 4.123, "c": 10.315}, "sites": [["La", "2c", 0.25, 0.25, 0.2676], ["Pd", "2a", 0.75, 0.25, 0], ["As", "2b", 0.75, 0.25, 0.5], ["As", "2c", 0.25, 0.25, 0.8549]], "relaxed_in": "r²SCAN", "before_relaxation": {"source": "a calculated one from the Alexandria database", "space_group": "P4/nmm", "origin_choice": 2, "cell": {"a": 4.16, "c": 10.217}, "sites": [["La", "2c", 0.25, 0.25, 0.2659], ["Pd", "2a", 0.75, 0.25, 0], ["As", "2b", 0.75, 0.25, 0.5], ["As", "2c", 0.25, 0.25, 0.852]]}}, "values": {"formation_energy_eV_per_atom": -1.02, "energy_above_hull_meV_per_atom": 101, "cohesive_energy_eV_per_atom": 4.46, "band_gap_eV": 0.0, "states_at_fermi_level_per_eV_per_atom": 0.9, "unenhanced_sommerfeld_coefficient_mJ_per_K2_per_mol_of_atoms": 2.13, "density_g_per_cm3": 7.48, "volume_Å3_per_atom": 21.92, "magnetic_order": "none", "dimensions_of_bonding": 3, "is_polar": false, "nearest_neighbours_Å": {"Pd–As": 2.55, "As–As": 2.92, "La–As": 3.16}, "neighbours": {"La": "8 As (4 at 3.16 and 4 at 3.18 Å) and 4 Pd at 3.44 Å", "Pd": "4 As at 2.55 Å, 4 Pd at 2.92 Å and 4 La at 3.44 Å [PdAs₄ tetrahedron]", "As1": "4 As at 2.92 Å and 4 La at 3.16 Å", "As2": "4 Pd at 2.55 Å and 4 La at 3.18 Å"}, "lowest_mixture_of_other_formulas": [{"formula": "LaPd2As2", "space_group": "P4/nmm", "share_of_atoms": 0.417, "formation_energy_eV_per_atom": -1.013, "structure_is_by_analogy": true}, {"formula": "LaAs", "space_group": "Fm-3m", "share_of_atoms": 0.333, "formation_energy_eV_per_atom": -1.838, "structure_is_from": "the Materials Project"}, {"formula": "PdAs2", "space_group": "Pa-3", "share_of_atoms": 0.25, "formation_energy_eV_per_atom": -0.345, "structure_is_from": "the Materials Project"}], "energy_above_that_mixture_meV_per_atom": 101}, "notes_on_the_results": {"notes": ["Through its 8 As, La shares faces with 4 La, edges with 4 La and 4 Pd, and corners with 4 La and 8 Pd. Through its 4 As, Pd shares edges with 4 La and 4 Pd, and corners with 8 La and 4 Pd (Pd–As–Pd 108°).", "Another structure of this formula, one from Alexandria in space group Cmcm, lies 37 meV per atom below the crystal. That structure has a formation energy of −1.057 eV per atom and 21.7 Å³ per atom, and is listed with 8 atoms in its primitive cell. On its own mesh of k-points, that structure's gap is zero in r²SCAN.", "The relaxed crystal is itself among the listed phases, one built by analogy.", "No lower state came from starting with parallel or opposed spins."]}, "run_times": {"relaxation_and_ground_state": ["The learned potential PET-MAD, first guess at the structure, which DFT may not use (8 atoms): 7 s on 4 vCPUs (AMD EPYC).", "r²SCAN single point, 14 runs: from 4 s (8 atoms, 216 k-points, light settings) to 15 s (8 atoms, 196 k-points, spin-polarised, light settings) on 4 vCPUs (AMD EPYC), summing to 2.0 min.", "r²SCAN single point, 3 runs (16 atoms, spin-polarised, light settings): from 5 s (100 k-points) to 10 s (108 k-points) on 16 vCPUs, summing to 25 s.", "r²SCAN relaxation (8 atoms, 256 k-points, 6 steps): 11 s on 4 vCPUs (AMD EPYC).", "r²SCAN single point with band energies (8 atoms, 256 k-points, bands at 126 k-points): 10 s on 4 vCPUs (AMD EPYC).", "Together these used 17 vCPU-minutes."]}}